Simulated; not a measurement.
{"film": "amorphous In–Ga–Zn oxide (In:Ga:Zn = 1:3:2)", "defect": "an added O₂ molecule", "series": "O₂ molecules in amorphous In–Ga–Zn oxide (In:Ga:Zn = 1:3:2), from site to site", "method": "Plane-wave PAW DFT in our DFT code, at the one k-point (¼, ¼, ¼) and at the film's own fixed lattice. r²SCAN found the structures, with the middle of a smooth cutoff at 330 eV in the searches and then at 540 eV. HSE06, DD-PBE0 and HISS are single points at those structures, at 510 eV. DD-PBE0 has 1/ε∞ = 0.294 of exact exchange, by the film's calculated ε∞, and HISS is a double range-separated hybrid. An even number of electrons was relaxed without spin, and then tested for a lower magnetic state in r²SCAN, but not in the hybrids. \"HSE06, relaxed\" is no single point, but has each structure converged again in HSE06. At each charge DFT relaxed starting structures about the site. Where a first round of those gave a form of the wanted sort, with an even number of electrons, a learned potential proposed more. The lowest form of that sort was taken, which needn't be the lowest in the cell. Where hops were searched, it then settled, step by step, into any lower minimum that it reaches with its charge kept, either over less than 0.2 eV or, if that minimum is no hop away, by a way no higher than its lowest hop. The film wasn't annealed about it. The two added O stay bonded: as a molecule at 0, a superoxide at −1 and a peroxide at −2. Unlike other even forms, the molecule was relaxed with spin, as a triplet, and has to keep at least 1.4 of its spin of 2 on its own atoms. Two separate added O may lie lower, and so may the charge −4, as two oxide ions. The first starts lay within about 3.5 Å of the chosen O, and were followed wherever they relaxed to. No dispersion correction was added, which would lower a molecule's energy in the film. Its turning and rattling are treated as harmonic vibrations, which is crude in a wide void. A formation energy has the Fermi level at the same method's conduction edge, counts O from ½O₂ at rest, and has Kumagai and Oba's correction for a charge's images. A level (q/q′) is the Fermi level at which those charges' lowest forms tie. Unless they say otherwise, levels are counted from the same method's conduction edge in the perfect cell, with its atoms at rest, so a positive one is in the band. The valence edge is that cell's highest filled level, and a level under it means that the holes would rather be in the band. Two charges' forms may lie at different places, and what is calculated from both then includes the energy of that move. The edges are from a 2×2×2 mesh through Γ. Electrons that spread over more than a quarter of the atoms are the band's, and give no value. Atoms' charges and spins, lengths and harmonic wavenumbers are r²SCAN's, the last with all but the defect's own atoms held. A free energy adds the ideal gases, those atoms' modes and an O₂'s spin states, less the chosen O's three modes for each O of the film that those atoms include or replace, and no other change in the film's vibrations or edges. To see whether the glass itself had relaxed, each of r²SCAN's forms was undone and relaxed, which can miss a gain. A form one hop away wasn't, and may include one. It's the end of a hop that was recorded, and others may end lower. In, Ga and Zn count as bonded to O, F or N within 2.65, 2.35 and 2.5 Å, and to Cl within 0.35 more. Two anions are bonded within 2.1 Å, or 2.3 with Cl. A metal's count of O leaves out an added O₂. Its bond to O is broken or made if it passes that length by 0.15 Å on both sides. Coordinates are in Å from the middle of the defect's anions, or from the O that has most of a lone hole, as are a form's distances to the chosen site and to other forms. The film's change leaves out any atom that is added or taken out, with its bonds.", "film's_making": "The film is modelled by 8 cubic, periodic and stoichiometric cells of 168 atoms, with no surface and no hydrogen of their own. A learned potential cooled each from a melt, at 10 K/ps from 1,900 to 700 K, at no pressure. r²SCAN relaxed the cells to zero pressure, though a cube keeps a shear stress of about 1 GPa, and aged them: it put a vacancy (neutral, and +2) or a proton at each O, or a hydride beside each metal atom, relaxed, undid that and relaxed again, and kept any form that was over 0.04 eV lower with no O–O or metal–metal bond. A wider search can still find lower ones. A sputtered or ALD film isn't made so, and its structure may differ.", "known_errors": "At 30 sites of ten such defects in three compositions, r²SCAN's search was repeated with up to twice the starts and other random shakes. Of their 55 forms, 51 kept their energy within 0.05 eV. The other four differed by 0.3 to 0.5 eV (20 to 35% of r²SCAN's mean gap), two each way, so a search can miss a lower form. In cells four times as large, relaxed again in r²SCAN at the lower cutoff and with no new search, 55 formation energies moved by 0.13 eV, and 39 levels by 0.12 (root mean squares; both about 9% of that gap). Those of charged added O, of two holes and of two trapped electrons moved by up to 0.5. At the same structures, 16 r²SCAN levels differed in VASP by 0.04 eV, and 47 formation energies by 0.08 (root mean squares; 3 and 6% of that gap). From each method's conduction edge, 27 two-electron levels of added O, and of N, F or Cl in an O's place, lay on average 0.60 eV higher in r²SCAN than in the RPA with G₀W₀'s edge, and 0.42 higher in HSE06 (20 and 14% of G₀W₀'s gap). DD-PBE0's and HISS's differed from the RPA's by 2 and 4% of it (root mean squares).", "lab_check": "No energy or level of this defect in an amorphous film was compared with a measurement, so those and their trends with composition are unchecked. We found no sound measured energy of a peroxide of In, Ga or Zn. In crystals, the enthalpies of making Li₂O₂, SrO₂ and BaO₂ from their metals' oxides and O₂ were compared with measured ones, at 298 K and with r²SCAN's harmonic modes. HSE06's were too high by 0.29 eV for each added O (a root mean square; 49% of their size), which misses our bar of 0.2 eV, DD-PBE0's by 49%, HISS's by 41% and r²SCAN's by 27%. HSE06's changes between metals were off by 17% of the measured changes, within our bar of 50%. HSE06's gap of amorphous InGaZnO₄ is 21% under measured ones, and DD-PBE0's and HISS's are 8 to 9% over.", "cell": {"atoms": "In12 Ga36 Zn24 O96", "side_Å": 12.93, "film's_density_g/cm³": 5.48}, "site": "cell 7, site 107, an O that was chosen beside its cell's widest void", "cell's_gap_eV": {"r²SCAN": 1.64, "HSE06": 2.83, "DD-PBE0": 3.98, "HISS": 3.75, "HSE06, relaxed": 2.88}, "calculated_static_permittivity_in_the_correction": 11.3, "charges": [{"charge": "0", "starting_structures": "28, of which 3 shared their charge with a band, or had another spin on the molecule", "it_is": "a triplet O₂ molecule", "bonds": ["O–O at 1.208 Å"], "its_anions": [{"atom": "O", "its_metals_(and_how_many_O_each_has)": "none", "Bader_charge_e": -0.09, "spin": 0.9}, {"atom": "O", "its_metals_(and_how_many_O_each_has)": "none", "Bader_charge_e": -0.01, "spin": 0.95}], "from_the_chosen_site_Å": 2.46, "film's_change": {"furthest_move": "O by 0.35 Å"}, "atoms_within_3.5_Å_xyz": "O -0.19 0.45 -0.35; O 0.19 -0.45 0.35; O -1.09 1.63 1.74; O 0.83 -0.68 -2.47; O -1.67 -1.77 -1.38; Ga -1.02 -0.52 -2.62; Zn 0.03 0.49 2.86; O 1.87 0.90 2.09; Ga -0.39 3.01 0.78; O 0.72 -2.87 1.14; O 3.03 0.72 -0.69; O 1.31 2.93 -0.03; Ga 2.61 1.85 0.71; Ga 2.23 0.57 -2.34; O -1.62 1.21 -2.71; Ga -3.19 -1.23 -0.57", "its_own_atoms'_wavenumbers_cm⁻¹": [1560, 259, 193, 135, 115, 76], "formation_energy_eV": {"r²SCAN": 0.59, "HSE06": 1.0, "DD-PBE0": 0.97, "HISS": 0.92, "HSE06, relaxed": 0.98}, "to_add_for_a_free_energy_eV": {"against": "0.2 bar of O₂", "100 °C": 0.62, "250 °C": 0.85}}, {"charge": "−1", "starting_structures": "15", "it_is": "a superoxide ion", "bonds": ["O–O at 1.325 Å"], "its_anions": [{"atom": "O", "its_metals_(and_how_many_O_each_has)": "Ga at 2.06 Å (4 O)", "Bader_charge_e": -0.4, "spin": 0.45}, {"atom": "O", "its_metals_(and_how_many_O_each_has)": "Zn at 2.18 Å (5 O)", "Bader_charge_e": -0.39, "spin": 0.49}], "from_the_chosen_site_Å": 5.54, "film's_change": {"furthest_move": "O by 0.32 Å"}, "atoms_within_3.5_Å_xyz": "O 0.47 -0.04 -0.46; O -0.47 0.04 0.46; Ga -0.41 0.47 -2.26; Zn 0.32 0.35 2.46; O -1.77 -0.76 -1.76; O -0.98 2.05 -1.50; O 2.15 0.61 1.72; O -0.32 2.23 1.95; Ga 2.64 -0.96 1.00; In -3.03 0.31 -0.37; O 1.72 -2.49 0.58; In -0.34 3.11 0.09; O -0.38 -1.81 2.53; Zn -1.22 -2.61 -1.36; O 1.05 0.00 -3.25", "its_own_atoms'_wavenumbers_cm⁻¹": [1182, 464, 326, 231, 204, 161], "highest_filled_Kohn–Sham_level,_where_it's_over_the_valence_edge_and_lies_at_the_defect,_from_the_conduction_edge_eV": {"r²SCAN": -1.05, "HSE06": -2.29, "DD-PBE0": -3.46, "HISS": -3.35, "HSE06, relaxed": -2.14}, "formation_energy_eV": {"r²SCAN": -0.35, "HSE06": -0.15, "DD-PBE0": -0.65, "HISS": -0.68, "HSE06, relaxed": -0.19}, "of_which_the_images'_correction_in_r²SCAN_eV": 0.12, "to_add_for_a_free_energy_eV": {"against": "0.2 bar of O₂", "100 °C": 0.72}}, {"charge": "−2", "starting_structures": "40", "it_is": "a peroxide ion", "bonds": ["O–O at 1.479 Å"], "its_anions": [{"atom": "O", "its_metals_(and_how_many_O_each_has)": "Ga at 2.01 Å (4 O), In at 2.25 Å (5 O)", "Bader_charge_e": -0.74}, {"atom": "O", "its_metals_(and_how_many_O_each_has)": "In at 2.14 Å (5 O), Zn at 2.31 Å (4 O), In at 2.59 Å (5 O)", "Bader_charge_e": -0.7}], "from_the_chosen_site_Å": 5.12, "film's_change": {"furthest_move": "O by 1.08 Å", "move_over_0.5_Å": "1 O", "bonds_made": "1 Ga–O and 1 Zn–O"}, "atoms_within_3.5_Å_xyz": "O 0.01 -0.69 -0.27; O -0.01 0.69 0.27; Ga 1.82 -1.27 -0.91; In 0.03 0.54 2.40; Zn -2.30 0.92 0.09; O 1.52 0.40 -1.94; Ga -0.41 0.43 -2.46; O -2.12 0.15 -1.68; In -0.65 -2.67 0.58; O 0.61 -1.80 2.20; In 1.62 2.26 -0.99; O -2.15 0.78 2.03; O 2.97 -1.02 0.51; O -0.22 2.36 -2.14; O 1.05 -2.97 -0.69; O 0.36 3.40 0.30", "its_own_atoms'_wavenumbers_cm⁻¹": [872, 516, 438, 317, 297, 220], "highest_filled_Kohn–Sham_level,_where_it's_over_the_valence_edge_and_lies_at_the_defect,_from_the_conduction_edge_eV": {"HSE06, relaxed": -2.33}, "formation_energy_eV": {"r²SCAN": -0.78, "HSE06": -0.78, "DD-PBE0": -1.78, "HISS": -1.75, "HSE06, relaxed": -0.85}, "of_which_the_images'_correction_in_r²SCAN_eV": 0.43, "to_add_for_a_free_energy_eV": {"against": "0.2 bar of O₂", "100 °C": 0.77}}], "between_the_charges'_forms_in_r²SCAN_Å": {"0 and −1": 3.8, "0 and −2": 6.6, "−1 and −2": 6.9}, "levels_from_the_conduction_edge_eV": {"(0/−2)": {"r²SCAN": -0.69, "HSE06": -0.89, "DD-PBE0": -1.37, "HISS": -1.34, "HSE06, relaxed": -0.92}, "(0/−1)": {"r²SCAN": -0.94, "HSE06": -1.15, "DD-PBE0": -1.63, "HISS": -1.6, "HSE06, relaxed": -1.17}, "(−1/−2)": {"r²SCAN": -0.43, "HSE06": -0.63, "DD-PBE0": -1.12, "HISS": -1.07, "HSE06, relaxed": -0.66}}, "correlation_energy_U,_the_second_electron's_level_less_the_first's_eV": {"r²SCAN": 0.52, "HSE06": 0.52, "DD-PBE0": 0.5, "HISS": 0.53, "HSE06, relaxed": 0.51}, "stablest_of_these_charges_at_the_conduction_edge,_before_any_hop": {"r²SCAN": "−2", "HSE06": "−2", "DD-PBE0": "−2", "HISS": "−2", "HSE06, relaxed": "−2"}, "those_methods_agree_on_it": true, "note_on_the_runs": "A run of rough relaxations has up to four, with the time of all and the steps of the longest.", "run_times": ["rough r²SCAN relaxations of a search, in our DFT code, 7 runs (170 atoms): 457 to 1,503 s each on 8 vCPUs (AMD EPYC, Intel Xeon).", "rough r²SCAN relaxations of a search, in our DFT code, 30 runs (168 to 170 atoms): 90 to 2,030 s each on 4 vCPUs (AMD EPYC, AMD EPYC 9755, Intel Xeon).", "relaxations with a learned potential, and not DFT, 2 runs (170 atoms): 7 to 8 s each on one shared H100.", "r²SCAN relaxation and single point, in our DFT code, 2 runs (170 atoms): 725 to 1,240 s each on 16 vCPUs (Intel Xeon, Intel Xeon 6975P-C).", "single points in HSE06, DD-PBE0, HISS, with the search for lower states, in our DFT code, 5 runs (170 atoms): 53 to 214 s each on one H100.", "HSE06 relaxation and single point, in our DFT code, 5 runs (170 atoms): 35 to 69 s each on one H100.", "r²SCAN force constants by finite differences, in our DFT code, 6 runs (168 to 170 atoms): 274 to 3,563 s each on 8 vCPUs (AMD EPYC 9755, Intel Xeon).", "r²SCAN relaxation and single point, in our DFT code, 3 runs (170 atoms): 194 to 1,098 s each on 8 vCPUs (AMD EPYC, AMD EPYC 9755, Intel Xeon).", "the molecule O₂ in each method, in our DFT code (2 atoms): 68 s on one H200.", "rough r²SCAN relaxations of a search, in our DFT code (168 atoms): 10 s on one H200.", "r²SCAN relaxation and single point, in our DFT code (168 atoms): 14 s on one H200.", "single points in HSE06, DD-PBE0, HISS, with the search for lower states, in our DFT code (168 atoms): 38 s on one H200.", "HSE06 relaxation and single point, in our DFT code (168 atoms): 30 s on one H200.", "single points in r²SCAN, HSE06, DD-PBE0, HISS, with the search for lower states, in our DFT code (168 atoms): 137 s on one H200.", "single points in HSE06, with the search for lower states, in our DFT code (168 atoms): 41 s on one H200."]}